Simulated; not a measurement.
{"formula": "Ca3N4", "space_group": "C2/m", "property": "Bader charges", "method": {"name": "r²SCAN, with Bader's analysis of the density", "program": "our DFT code", "known_error": "In our tests on over 100 crystals, our DFT code's and VASP's mean charges of an element differed by 0.01 e in the median, and by about 0.3 e at most, in perchlorates, where our DFT code's match a calculation with all the electrons."}, "notes": ["Sites are numbered by element in the order of the structure's list, and are given only where an element's atoms differ by 0.05 e or more.", "A Bader charge is not an oxidation state: in a salt it's usually smaller, and in an alloy it also counts how the atoms share the space.", "Our own script averages the atoms' charges, and gives any maximum of the density on a bond between two like atoms of a non-metal or metalloid to those atoms.", "Electrons between the atoms, as in an electride, count as an atom's unless the density has a maximum there."], "structure": {"cell": {"a": 6.451, "b": 3.615, "c": 9.258, "beta": 89}, "sites": [["Ca", "2a", 0, 0, 0], ["Ca", "4i", 0.3411, 0, 0.7294], ["N", "4i", 0.0725, 0, 0.5345], ["N", "4i", 0.3306, 0, 0.1644]], "relaxed_in": "r²SCAN", "starting_structure": "a calculated one from the Alexandria database"}, "values": {"mean_charges_e": {"Ca": 1.43, "N": -1.07}, "charges_of_unlike_sites_e": {"N1": -0.31, "N2": -1.84}, "mean_basin_volumes_Å3": {"Ca": 12.9, "N": 17.3}}, "ground_state": {"method": "r²SCAN", "program": "our DFT code", "energy_above_hull_meV_per_atom": 114, "magnetic_order": "none"}, "run_times": {"this_property": ["Our DFT code, r²SCAN single point with Bader charges (7 atoms, 810 k-points): 44 s on 4 vCPUs (Intel Xeon)."]}}